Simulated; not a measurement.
{"formula": "Sr3In3Sn", "space_group": "C2/m", "property": "plasma frequency and Fermi velocity", "method": {"name": "r²SCAN", "program": "The DFT code and BoltzTraP2 26.3.1", "known_error": "In our tests on 28 metals, its plasma frequencies missed the measured ones by 13% in the median and were mostly too high, most of all in the magnets Fe and FeSn, at 1.7 and 2.6 times the measured."}, "notes": ["BoltzTraP2 interpolated the bands from 908 irreducible k-points. The sums over the Fermi surface are at 300 K, without spin–orbit coupling. The plasma frequency is Drude's, unscreened. All electrons are taken to have one mean free path λ, which isn't calculated. Correlations that make electrons heavier are left out."], "structure": {"cell": {"a": 12.165, "b": 4.952, "c": 16.513, "beta": 108.88}, "sites": [["Sr", "4i", 0.0212, 0, 0.3776], ["Sr", "4i", 0.1077, 0, 0.9254], ["Sr", "4i", 0.2358, 0, 0.2262], ["In", "4i", 0.3623, 0, 0.4664], ["In", "4i", 0.3939, 0, 0.9231], ["In", "4i", 0.4772, 0, 0.7724], ["Sn", "4i", 0.2681, 0, 0.6151]], "relaxed_in": "r²SCAN", "starting_structure": "a calculated one from the Alexandria database"}, "values": {"plasma_frequency_eV": 1.85, "rms_fermi_velocity_1e5_m_per_s": 3.29, "resistivity_times_mean_free_path_1e-16_ohm_m2": 51.8, "lowest_plasma_frequency_eV": 1.04, "highest_plasma_frequency_eV": 2.81, "resistivity_times_mean_free_path_along_best_axis_1e-16_ohm_m2": 24.1, "resistivity_times_mean_free_path_along_worst_axis_1e-16_ohm_m2": 137}, "ground_state": {"method": "r²SCAN", "program": "dft", "energy_above_hull_meV_per_atom": 99, "magnetic_order": "none"}, "notes_on_the_results": {"notes": ["The plasma frequency is 2.81 eV along b, 1.15 along [101] and 1.04 at 19° from [10−1], with a root mean square of 1.85. On their own k-mesh, these sums have 0.41 states per eV and atom at the Fermi level.", "The resistivity times λ is 24.1 × 10⁻¹⁶ Ω m² along b, 110 at 11° from the normal to the ab plane and 137 at 11° from a, with a harmonic mean of 51.8."]}, "run_times": {"this_property": ["r²SCAN single point with band energies, 7 runs (14 atoms, 120 k-points): from 21 s (bands at 58 k-points) to 85 s (bands at 908 k-points) on 16 vCPUs (AMD EPYC), summing to 5.5 min.", "BoltzTraP2, band interpolation and Boltzmann transport, 4 runs (14 atoms, 9 bands): from 3 s (58 irreducible k-points) to 6 s (908 irreducible k-points) on 4 vCPUs (AMD EPYC), summing to 16 s.", "Together these used 88 vCPU-minutes."]}}